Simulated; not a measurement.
{"formula": "Mg4Pd2Au3", "space_group": "C2/m", "property": "Bader charges", "method": {"name": "r²SCAN, with Bader's analysis of the density", "program": "our DFT code", "known_error": "In our tests on over 100 crystals, our DFT code's and VASP's mean charges of an element differed by 0.01 e in the median, and by about 0.3 e at most, in perchlorates, where our DFT code's match a calculation with all the electrons."}, "notes": ["Sites are numbered by element in the order of the structure's list, and are given only where an element's atoms differ by 0.05 e or more.", "A Bader charge is not an oxidation state: in a salt it's usually smaller, and in an alloy it also counts how the atoms share the space.", "Our own script averages the atoms' charges, and gives any maximum of the density on a bond between two like atoms of a non-metal or metalloid to those atoms.", "Electrons between the atoms, as in an electride, count as an atom's unless the density has a maximum there.", "The values leave out spin–orbit coupling."], "structure": {"cell": {"a": 8.633, "b": 4.119, "c": 8.598, "beta": 101.67}, "sites": [["Mg", "4i", 0.0182, 0, 0.3328], ["Mg", "4i", 0.3368, 0, 0.1108], ["Pd", "4i", 0.3259, 0, 0.786], ["Au", "2a", 0, 0, 0], ["Au", "4i", 0.3378, 0, 0.4325]], "relaxed_in": "r²SCAN", "starting_structure": "a calculated one from the Alexandria database"}, "values": {"mean_charges_e": {"Mg": 1.6, "Pd": -1.12, "Au": -1.39}, "charges_of_unlike_sites_e": {"Au1": -1.75, "Au2": -1.2}, "mean_basin_volumes_Å3": {"Mg": 5.7, "Pd": 23.6, "Au": 26.7}}, "ground_state": {"method": "r²SCAN", "program": "our DFT code", "energy_above_hull_meV_per_atom": 26, "magnetic_order": "none"}, "run_times": {"this_property": ["Our DFT code, r²SCAN single point with Bader charges (9 atoms, 576 k-points): 12 s on 16 vCPUs (AMD EPYC)."]}}